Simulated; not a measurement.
{"formula": "La2MgGa3Al4", "space_group": "P-4m2", "property": "plasma frequency and Fermi velocity", "method": {"name": "r²SCAN", "program": "The DFT code and BoltzTraP2 26.3.1", "known_error": "In our tests on 28 metals, its plasma frequencies missed the measured ones by 13% in the median and were mostly too high, most of all in the magnets Fe and FeSn, at 1.7 and 2.6 times the measured."}, "notes": ["BoltzTraP2 interpolated the bands from 1632 irreducible k-points. The sums over the Fermi surface are at 300 K, without spin–orbit coupling. The plasma frequency is Drude's, unscreened. All electrons are taken to have one mean free path λ, which isn't calculated. Correlations that make electrons heavier are left out."], "structure": {"cell": {"a": 4.339, "c": 11.213}, "sites": [["La", "2g", 0, 0.5, 0.2559], ["Mg", "1a", 0, 0, 0], ["Ga", "1b", 0.5, 0.5, 0], ["Ga", "2g", 0, 0.5, 0.6318], ["Al", "1c", 0.5, 0.5, 0.5], ["Al", "1d", 0, 0, 0.5], ["Al", "2g", 0, 0.5, 0.8567]], "relaxed_in": "r²SCAN", "starting_structure": "a calculated one from the Alexandria database"}, "values": {"plasma_frequency_eV": 3.89, "rms_fermi_velocity_1e5_m_per_s": 4.55, "resistivity_times_mean_free_path_1e-16_ohm_m2": 16.4, "lowest_plasma_frequency_eV": 3.53, "highest_plasma_frequency_eV": 4.52, "resistivity_times_mean_free_path_along_best_axis_1e-16_ohm_m2": 12.3, "resistivity_times_mean_free_path_along_worst_axis_1e-16_ohm_m2": 19.6}, "ground_state": {"method": "r²SCAN", "program": "dft", "energy_above_hull_meV_per_atom": 47, "magnetic_order": "none"}, "notes_on_the_results": {"notes": ["The plasma frequency is 3.53 eV in the ab plane and 4.52 along c, with a root mean square of 3.89. On their own k-mesh, these sums have 0.59 states per eV and atom at the Fermi level.", "The resistivity times λ is 19.6 × 10⁻¹⁶ Ω m² in the ab plane and 12.3 along c, with a harmonic mean of 16.4."]}, "run_times": {"this_property": ["r²SCAN single point with band energies (10 atoms, 200 k-points, bands at 50 k-points): 22 s on 4 vCPUs (AMD EPYC).", "r²SCAN single point with band energies, 8 runs (10 atoms, 200 k-points): from 10 s (bands at 105 k-points) to 51 s (bands at 1,632 k-points) on 16 vCPUs (AMD EPYC), summing to 3.3 min.", "BoltzTraP2, band interpolation and Boltzmann transport, 5 runs (10 atoms): from 3 s (5 bands, 50 irreducible k-points) to 19 s (6 bands, 1,632 irreducible k-points) on 4 vCPUs (Intel Xeon), summing to 37 s.", "Together these used 56 vCPU-minutes."]}}